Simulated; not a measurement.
{"formula": "In2O3", "crystal": "In2O3", "space_group": "Ia-3", "property": "how much a point defect lowers the lattice thermal conductivity", "of": {"defect": "P on O's site", "site": "48e (0.0954, 0.1402, 0.6321)", "charge": 1, "unpaired_electrons": 0, "guest's_distance_from_that_site_in_r²SCAN_Å": 0.98, "masses_amu": {"P": 31.0, "O": 16.0}, "1e20_per_cm3_as_percent_of_the_atoms": 0.13}, "series": ["Defects on O's site in In2O3, at a charge of +1, as scatterers of heat", "P on O's site in In2O3, at each charge, as a scatterer of heat", "P on O's site in different crystals, at a charge of +1, as a scatterer of heat"], "method": {"programs": "VASP 6.6.1 for the forces, phono3py 4.13 for three-phonon scattering and the Boltzmann equation, FourPhonon 1.3 for four-phonon scattering, and our own scripts for the sum over the three lowest branches, isotope scattering (by Tamura's formula), relaxations, force constants and T-matrix", "steps": ["The defect's spin and starting structure were taken from a separate search of ours in VASP, among several structures.", "It was relaxed in r²SCAN in supercells of 80 and 160 sites, and from r²SCAN's structure in HSE06 and in PBEsol in 80, each at that method's own lattice constants, in a uniform background charge. Its distances and stretching constants are given for the large supercell in r²SCAN, and for the small one in the other two.", "In each of those, force constants were calculated for the guest and its first neighbours, and for any far-moved or spin-bearing atoms and their neighbours, by moves of ±0.02 Å, with symmetry used for equivalent atoms. In r²SCAN's small supercell that was done for the nearest 20 atoms, out to about the second neighbours, and every method takes the outer ones' part from there. HSE06 and PBEsol take the change from the small supercell to the large one from r²SCAN. Further out, to about 9 Å, the change in the force constants comes from the defect's strain and the pure crystal's third-order constants.", "Each phonon's rate of scattering is the T-matrix's, which holds to all orders for one defect in an endless crystal (after Mingo and others, 2010). It's averaged over the defect's orientations, multiplied by the concentration, and added to the phonon's other rates. A rate that is given for a frequency is a weighted mean over the phonons within about 12% of it, each scaled to it as the fourth power (or within about 20% and as the square, for the pure crystal's). So near a sharp resonance it can be far from the rate at that very frequency. Mass and bonds interfere, so their separate parts don't add up to the whole. A resonance here is a frequency at which one scattering channel's phase shift rises through an odd multiple of π/2, where that channel scatters as strongly as it can. It may be sharp or very broad, and is counted only if the shift goes on by at least 0.1π before it falls back. The shifts are found with the crystal's spectrum smoothed over about 0.2% of its highest frequency, so a resonance that needs a sharper feature of that spectrum, such as a flat band's edge, isn't counted. In 200 tests on coarser grids of frequencies and wavevectors, 96% gave the same result within 3%. In the others the lowest resonance moved by up to 60%, or was found on only one grid.", "The pure crystal was relaxed in each method, at 0 K and with no thermal expansion. HSE06's was relaxed in r²SCAN with the hybrid's change in the forces and stress added, as found in a supercell of 80 atoms.", "Its harmonic force constants come from moving each atom by ±0.02 Å, in r²SCAN in a supercell of 160 atoms. HSE06's and PBEsol's are those, plus the method's own difference from r²SCAN in 80 atoms. Each supercell has one k-point, away from Γ, and a cutoff of 420 eV. The dipoles' long-range part has VASP's Born charges in PBEsol, and the electronic permittivity in r²SCAN from our DFT code. It's multiplied by 1.06 in HSE06 and 0.88 in PBEsol, as fitted to their distant force constants.", "Its third- and fourth-order constants were fitted to the forces in small, randomly shaken supercells, in r²SCAN and in PBEsol. HSE06 has no fit of its own. It takes r²SCAN's, with the third order multiplied by 1.03, the ratio of the two methods' cubic forces in one shaken supercell.", "The conductivity is the lattice's alone, with three-phonon, four-phonon and natural isotope scattering, and is a mean over directions unless one is named. Relaxation times were summed over a mesh of 343 wavevectors, except in the three lowest branches, which our own script summed over 6,000 distinct ones that crowd towards Γ. There the three- and four-phonon rates are interpolated, with the three-phonon ones near Γ calculated on meshes two and four times as fine. For longer waves than were calculated, both are taken to fall as the square of the frequency. What the full solution of the Boltzmann equation adds to the relaxation times' result was taken from a mesh of 125 wavevectors, and the tunnelling between branches was added."], "known_error": "This method missed our pass mark against measurements at 300 K. For 11 impurities that give few free carriers, r²SCAN's added thermal resistivity is typically off by a factor of 1.6, either way, where the mark was 1.5. The worst three are off by 2.5 to 3, and the conductivity itself typically by 22%. Of 21 pairs of their samples that differ clearly, 15 are in the right order. A twelfth impurity gave no result. No oxide is in that check. It's much worse for dopants that give free carriers. For five in Si, 3C-SiC and GaN, the measured added resistivity is typically four times r²SCAN's, and can be far more, probably because the carriers' own scattering is left out. So these values aren't those of a crystal with that many free carriers. The change in the force constants is cut off beyond the nearest atoms, in every method alike. Against r²SCAN's own forces for a frozen sound wave, on ten dopants, that put the bonds' part of the scattering off by about 10% in the middle of the acoustic band, and by a typical factor of 1.5 (2.7 at worst) at the lowest frequencies tested, either way. Against published calculations of 12 defects, r²SCAN's added resistivity is within 40% for nine. For three shallow dopants it's about two to four times smaller than theirs, which we haven't explained."}, "results": {"r²SCAN": {"mean_conductivity_at_300_K_without_free_carriers_W_per_m_K": {"pure": 12.9, "1e17 per cm³": 12.9, "1e18 per cm³": 12.8, "1e19 per cm³": 12.3, "1e20 per cm³": 9.61, "1e21 per cm³": 5.0}, "defects_per_cm3_that_lower_it_by": {"a tenth": 2.7e+19, "half": 4.6e+20}, "with_1e20_defects_per_cm3": {"fall_at_300_K_percent": 25, "added_thermal_resistivity_at_300_K_m_K_per_kW": 26, "conductivity_at_300_K_with_part_of_the_scattering_W_per_m_K": {"the change of mass alone": 12.9, "the change of the bonds alone": 9.71}, "other_conductivities_W_per_m_K": {"at 200 K": {"pure": 22.4, "with_defects": 14.2}, "at 400 K": {"pure": 9.29, "with_defects": 7.5}, "at 600 K": {"pure": 6.12, "with_defects": 5.34}, "with boundaries that limit free paths to 20 nm, at 300 K": {"pure": 3.85, "with_defects": 3.21}, "with boundaries that limit free paths to 100 nm, at 300 K": {"pure": 6.41, "with_defects": 4.84}, "with boundaries that limit free paths to 1000 nm, at 300 K": {"pure": 10.1, "with_defects": 7.32}}, "below_which_half_of_the_heat_is_carried_by_relaxation_times_at_300_K": {"frequency_THz": {"pure": 1.6}, "free_path_nm": {"pure": 140}}, "mean_scattering_rates_of_phonons_at_300_K_per_ns": {"0.5 THz": {"by_the_defects": 0.14, "by_their_mass_alone": 0.00026, "by_their_bonds_alone": 0.14, "in_the_pure_crystal": 4.0}, "1 THz": {"by_the_defects": 2.4, "by_their_mass_alone": 0.0041, "by_their_bonds_alone": 2.4, "in_the_pure_crystal": 14}, "1.5 THz": {"by_the_defects": 17, "by_their_mass_alone": 0.02, "by_their_bonds_alone": 16, "in_the_pure_crystal": 30}, "2 THz": {"by_the_defects": 71, "by_their_mass_alone": 0.065, "by_their_bonds_alone": 65, "in_the_pure_crystal": 52}, "3 THz": {"by_the_defects": 110, "by_their_mass_alone": 0.24, "by_their_bonds_alone": 100, "in_the_pure_crystal": 110}, "4 THz": {"by_the_defects": 95, "by_their_mass_alone": 0.32, "by_their_bonds_alone": 92, "in_the_pure_crystal": 190}}}, "lowest_resonance": {"frequency_THz": 2.3}, "the_guest's_neighbours": [{"to": "1 O", "distance_Å": 1.69, "stretching_constant_eV_per_Å2": 18.0}, {"to": "1 In", "distance_Å": 2.34, "stretching_constant_eV_per_Å2": 13.4}, {"to": "2 In", "distance_Å": 2.53, "stretching_constant_eV_per_Å2": 6.9}, {"to": "1 In", "distance_Å": 3.29, "stretching_constant_eV_per_Å2": 0.5}], "O's_neighbours_in_the_pure_crystal": [{"to": "1 In", "distance_Å": 2.14, "stretching_constant_eV_per_Å2": 6.1}, {"to": "1 In", "distance_Å": 2.19, "stretching_constant_eV_per_Å2": 4.3}, {"to": "1 In", "distance_Å": 2.21, "stretching_constant_eV_per_Å2": 3.6}, {"to": "1 In", "distance_Å": 2.23, "stretching_constant_eV_per_Å2": 3.3}], "principal_stiffnesses_against_moving_that_atom_alone_eV_per_Å2": {"P": [9.8, 20.8, 25.0], "O in the pure crystal": [8.9, 9.8, 16.5]}}, "HSE06": {"mean_conductivity_at_300_K_without_free_carriers_W_per_m_K": {"pure": 12.3, "1e17 per cm³": 12.3, "1e18 per cm³": 12.2, "1e19 per cm³": 11.9, "1e20 per cm³": 9.69, "1e21 per cm³": 5.32}, "defects_per_cm3_that_lower_it_by": {"a tenth": 3.6e+19, "half": 6.4e+20}, "with_1e20_defects_per_cm3": {"fall_at_300_K_percent": 21, "added_thermal_resistivity_at_300_K_m_K_per_kW": 22, "conductivity_at_300_K_with_part_of_the_scattering_W_per_m_K": {"the change of mass alone": 12.3, "the change of the bonds alone": 9.77}, "other_conductivities_W_per_m_K": {"at 200 K": {"pure": 21.1, "with_defects": 14.5}, "at 400 K": {"pure": 8.93, "with_defects": 7.51}, "at 600 K": {"pure": 5.99, "with_defects": 5.36}, "with boundaries that limit free paths to 20 nm, at 300 K": {"pure": 3.85, "with_defects": 3.26}, "with boundaries that limit free paths to 100 nm, at 300 K": {"pure": 6.29, "with_defects": 4.94}, "with boundaries that limit free paths to 1000 nm, at 300 K": {"pure": 9.77, "with_defects": 7.48}}, "below_which_half_of_the_heat_is_carried_by_relaxation_times_at_300_K": {"frequency_THz": {"pure": 1.6}, "free_path_nm": {"pure": 130}}, "mean_scattering_rates_of_phonons_at_300_K_per_ns": {"0.5 THz": {"by_the_defects": 0.099, "by_their_mass_alone": 0.00025, "by_their_bonds_alone": 0.099, "in_the_pure_crystal": 4.2}, "1 THz": {"by_the_defects": 1.7, "by_their_mass_alone": 0.0038, "by_their_bonds_alone": 1.7, "in_the_pure_crystal": 14}, "1.5 THz": {"by_the_defects": 11, "by_their_mass_alone": 0.019, "by_their_bonds_alone": 10, "in_the_pure_crystal": 32}, "2 THz": {"by_the_defects": 48, "by_their_mass_alone": 0.06, "by_their_bonds_alone": 43, "in_the_pure_crystal": 55}, "3 THz": {"by_the_defects": 100, "by_their_mass_alone": 0.23, "by_their_bonds_alone": 100, "in_the_pure_crystal": 120}, "4 THz": {"by_the_defects": 95, "by_their_mass_alone": 0.29, "by_their_bonds_alone": 92, "in_the_pure_crystal": 210}}}, "lowest_resonance": {"frequency_THz": 4.0}, "the_guest's_neighbours": [{"to": "1 O", "distance_Å": 1.67, "stretching_constant_eV_per_Å2": 20.0}, {"to": "1 In", "distance_Å": 2.33, "stretching_constant_eV_per_Å2": 13.6}, {"to": "2 In", "distance_Å": 2.53, "stretching_constant_eV_per_Å2": 7.2}, {"to": "1 In", "distance_Å": 3.28, "stretching_constant_eV_per_Å2": 0.5}], "O's_neighbours_in_the_pure_crystal": [{"to": "1 In", "distance_Å": 2.13, "stretching_constant_eV_per_Å2": 5.9}, {"to": "1 In", "distance_Å": 2.18, "stretching_constant_eV_per_Å2": 4.2}, {"to": "1 In", "distance_Å": 2.21, "stretching_constant_eV_per_Å2": 3.4}, {"to": "1 In", "distance_Å": 2.22, "stretching_constant_eV_per_Å2": 3.3}], "principal_stiffnesses_against_moving_that_atom_alone_eV_per_Å2": {"P": [10.4, 22.1, 26.7], "O in the pure crystal": [9.1, 10.1, 16.7]}}, "PBEsol": {"mean_conductivity_at_300_K_without_free_carriers_W_per_m_K": {"pure": 12.2, "1e17 per cm³": 12.2, "1e18 per cm³": 12.1, "1e19 per cm³": 11.6, "1e20 per cm³": 8.91, "1e21 per cm³": 4.55}, "defects_per_cm3_that_lower_it_by": {"a tenth": 2.4e+19, "half": 4.1e+20}, "with_1e20_defects_per_cm3": {"fall_at_300_K_percent": 27, "added_thermal_resistivity_at_300_K_m_K_per_kW": 30, "conductivity_at_300_K_with_part_of_the_scattering_W_per_m_K": {"the change of mass alone": 12.2, "the change of the bonds alone": 9.0}, "other_conductivities_W_per_m_K": {"at 200 K": {"pure": 21.1, "with_defects": 13.0}, "at 400 K": {"pure": 8.81, "with_defects": 6.98}, "at 600 K": {"pure": 5.85, "with_defects": 5.03}, "with boundaries that limit free paths to 20 nm, at 300 K": {"pure": 3.67, "with_defects": 3.03}, "with boundaries that limit free paths to 100 nm, at 300 K": {"pure": 6.1, "with_defects": 4.53}, "with boundaries that limit free paths to 1000 nm, at 300 K": {"pure": 9.62, "with_defects": 6.78}}, "below_which_half_of_the_heat_is_carried_by_relaxation_times_at_300_K": {"frequency_THz": {"pure": 1.5}, "free_path_nm": {"pure": 130}}, "mean_scattering_rates_of_phonons_at_300_K_per_ns": {"0.5 THz": {"by_the_defects": 0.19, "by_their_mass_alone": 0.00029, "by_their_bonds_alone": 0.19, "in_the_pure_crystal": 4.2}, "1 THz": {"by_the_defects": 3.4, "by_their_mass_alone": 0.0044, "by_their_bonds_alone": 3.3, "in_the_pure_crystal": 14}, "1.5 THz": {"by_the_defects": 25, "by_their_mass_alone": 0.022, "by_their_bonds_alone": 24, "in_the_pure_crystal": 31}, "2 THz": {"by_the_defects": 85, "by_their_mass_alone": 0.073, "by_their_bonds_alone": 78, "in_the_pure_crystal": 56}, "3 THz": {"by_the_defects": 110, "by_their_mass_alone": 0.25, "by_their_bonds_alone": 100, "in_the_pure_crystal": 120}, "4 THz": {"by_the_defects": 93, "by_their_mass_alone": 0.33, "by_their_bonds_alone": 90, "in_the_pure_crystal": 190}}}, "lowest_resonance": {"frequency_THz": 2.1}, "the_guest's_neighbours": [{"to": "1 O", "distance_Å": 1.69, "stretching_constant_eV_per_Å2": 17.2}, {"to": "1 In", "distance_Å": 2.34, "stretching_constant_eV_per_Å2": 12.6}, {"to": "2 In", "distance_Å": 2.53, "stretching_constant_eV_per_Å2": 6.7}, {"to": "1 In", "distance_Å": 3.27, "stretching_constant_eV_per_Å2": 0.3}], "O's_neighbours_in_the_pure_crystal": [{"to": "1 In", "distance_Å": 2.14, "stretching_constant_eV_per_Å2": 5.8}, {"to": "1 In", "distance_Å": 2.19, "stretching_constant_eV_per_Å2": 4.2}, {"to": "1 In", "distance_Å": 2.21, "stretching_constant_eV_per_Å2": 3.5}, {"to": "1 In", "distance_Å": 2.23, "stretching_constant_eV_per_Å2": 3.3}], "principal_stiffnesses_against_moving_that_atom_alone_eV_per_Å2": {"P": [9.2, 19.1, 23.8], "O in the pure crystal": [8.4, 9.3, 15.6]}}}, "agreement": "At 300 K, 1e20 of these defects per cm³ lower the mean conductivity by 25% in r²SCAN, 21% in HSE06 and 27% in PBEsol. So the methods roughly agree on the added resistivity, whose largest value is 1.39 times the smallest. Beside that of the O that it replaces, the guest's mean stiffness is 58% higher in r²SCAN, 64% higher in HSE06 and 57% higher in PBEsol. In every method the change of the bonds alone scatters more than that of mass. The lowest resonance is at 2.3 THz in r²SCAN, 4.0 THz in HSE06 and 2.1 THz in PBEsol.", "structure": {"host": {"cell_in_Å": {"r²SCAN": {"a": 10.176}, "HSE06": {"a": 10.151}, "PBEsol": {"a": 10.17}}, "sites_in_r²SCAN": [["In", "8a", 0.0, 0.0, 0.0], ["In", "24d", 0.2838, 0.0, 0.25], ["O", "48e", 0.0954, 0.1402, 0.6321]], "starting_structure": "a measured one from the Crystallography Open Database"}, "the_guest's_place_in_r²SCAN_as_fractions_of_the_cell": [0.038, 0.214, 0.613], "nearby_atoms_in_r²SCAN_in_Å_from_the_guest_with_x_along_a_and_y_in_the_plane_of_a_and_b": [["P", 0.0, 0.0, 0.0], ["O", -1.15, 1.23, -0.16], ["In", -0.35, 0.3, 2.29], ["In", -0.48, -2.17, -1.22], ["In", 2.2, 0.14, -1.27], ["O", 1.06, 1.65, -2.3], ["O", 0.94, -1.19, -2.66], ["O", -1.91, -0.82, -2.3], ["In", -0.37, 2.97, -1.3], ["In", 1.88, -2.26, 1.49], ["In", -2.99, 0.67, -1.29], ["O", 3.22, -1.18, 0.29], ["O", 1.16, -0.95, 3.11], ["O", 0.99, 1.98, 2.67], ["O", -1.77, -1.3, 2.7], ["In", -0.39, 0.37, -3.46], ["O", 1.03, -3.4, -0.14], ["O", -1.76, -3.18, 0.29]]}, "notes": {"on all the methods": ["These values are for this defect alone, spread at random, with no clusters or precipitates. The higher concentrations may be far more than the crystal can dissolve.", "A charged defect comes with free carriers or with other defects that balance its charge, and their own scattering is left out, as is any heat that carriers conduct. For a shallow dopant, the free carriers can scatter more than the dopant does.", "The charge's pull on the ions is included only within the supercell. In 16 tests in r²SCAN, carrying it on to 11 Å by Coulomb's law typically raised the added resistivity by about 10% (from −4 to +21%), so it's probably a little low here, unless other charges screen that pull. The rates at the lowest frequencies typically rose by half, and at most nearly threefold, while some others fell. In 56 more tests it moved the lowest resonance by over 10% in about a tenth, and at most by a factor of two.", "In r²SCAN the guest has moved 1.0 Å off the site of the O that it replaces, so it isn't a plain substitution.", "Spin–orbit coupling is left out.", "In r²SCAN, the added resistivity at 1e20 per cm³ changes by 3.3% without the finest mesh of wavevectors, by relaxation times, and by 0.18% if the second neighbours' own force constants come from the strain alone.", "The pure crystal's own force constants and scattering rates were calculated once beforehand, in 3,267 core-hours, which the runs below leave out.", "VASP prints its BRMIX warning once in a charged cell's first, rough run, since that starts from neutral atoms' density. That one is harmless."]}, "run_times": ["r²SCAN relaxation in VASP (80 atoms): 1,187 s on 16 vCPUs (AMD EPYC).", "r²SCAN force constants in VASP, 7 runs (80 atoms): 1,253 to 2,691 s each on 16 vCPUs (AMD EPYC, Intel Xeon).", "the change in the force constants, and the supercell's stability, 4 runs: 2 to 3 s each on 4 vCPUs (AMD EPYC, Intel Xeon).", "r²SCAN relaxation in VASP, 2 runs (160 atoms): 585 to 2,437 s each on 32 vCPUs (AMD EPYC, Intel Xeon).", "r²SCAN force constants in VASP, 13 runs (160 atoms): 1,999 to 4,958 s each on 32 vCPUs (AMD EPYC, Intel Xeon).", "the T-matrix, and the Boltzmann equation in phono3py, 3 runs: 253 to 416 s each on 16 vCPUs (Intel Xeon).", "the scattering's phase shifts, for any resonances, 3 runs: 113 to 123 s each on 16 vCPUs (AMD EPYC).", "HSE06 relaxation in VASP (80 atoms): 1,328 s on 32 vCPUs (Intel Xeon).", "HSE06 force constants in VASP, 13 runs (80 atoms): 1,484 to 2,822 s each on 32 vCPUs (AMD EPYC, Intel Xeon).", "PBEsol relaxation in VASP (80 atoms): 284 s on 16 vCPUs (AMD EPYC).", "PBEsol force constants in VASP, 2 runs (80 atoms): 2,495 to 2,958 s each on 16 vCPUs (AMD EPYC)."]}